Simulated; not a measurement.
{"step": "Al(CH3)(Cp)* → Al(CH3)* + (Cp)*", "abbreviations": {"Cp": "cyclopentadienyl, C5H5"}, "face": "CoAl(110)", "about": "Part of a network of reactions for the thermal atomic layer deposition of CoAl on itself. The slab was cut from the crystal at rev-vdW-DF2's lattice (a = 2.839 Å), and is 6.2 Å thick, with its lowest 50% of atoms held and Al and Co outermost. It's the face that NiAl and RhAl have lowest in rev-vdW-DF2, and its surface energy is 5% above that of CoAl's own lowest, (210), at the middle of the film's range of chemical potentials. In rev-vdW-DF2's tests of this slab with Cl, CO and an adatom, a finer k-mesh than the energies' moved an energy of adsorption by up to 0.02 eV (0.8%), a wider cell (where the site was the same) by 0.006 eV (0.3%), and more held layers by 0.04 eV (1.9%), where the percentages are of those energies' mean size. The clean slab has no moment in rev-vdW-DF2, but r²SCAN+rVV10 has a magnetic state that is 41 meV an atom lower, which isn't used.", "method": "Plane-wave PAW DFT in our DFT code. rev-vdW-DF2 made the structures and vibrations, from starts that learned potentials proposed, and r²SCAN+rVV10, optB88-vdW and RPBE are single points on those structures. optB88-vdW is close kin to rev-vdW-DF2, so their agreement shows little, and RPBE has no dispersion, so it binds large fragments too weakly. A star marks what is adsorbed. Each fragment is alone in its cell on a clean face, where a film that grows is crowded and rough. Energies are electronic, with no zero-point energy unless they say so. The slab is Al32Co32, with its lowest 32 atoms held, in a cell of 0.91 nm² by 22.5 Å, with a dipole correction. Its k-mesh is 2×2 shifted for structures and 3×3 shifted for energies, which are extrapolated from a Gaussian smearing of 0.2 eV. Each energy had a search for lower electronic states. rev-vdW-DF2's also tested for a magnet, and the other methods have spin only where it found one. Wavenumbers are with the slab held still, so by the reduced mass the stretch of a bond to one of its atoms is too low, by up to about half where that atom is much the lighter. Reactants and products are each at their lowest found, and apart, from runs that aren't among those timed here. Atoms count as bonded within 1.22 times the sum of their covalent radii plus 0.1 Å, and hollows of different stacking aren't told apart.", "search": "The learned potential PET-MAD began 32 scans, and refined the lowest, which it also tried at 24 other places. Another learned potential climbed from 32 copies of the lowest tops. DFT tried 2 of the lowest paths, and a lower one may exist. Moves between sites and conformers are taken to be faster than the step. One calculator jumped between all these structures, which is the likely cause of any warning on its trajectory's energy.", "known_errors": ["Against 15 barriers of small molecules on Ru, Rh, Ir and NiAl, derived from measurements (three are those of functionals that match molecular beams, one of them RPBE), the mean absolute error was 0.41 eV (46% of the mean size) in rev-vdW-DF2, 0.50 (55%) in r²SCAN+rVV10, 0.35 (39%) in optB88-vdW and 0.16 (18%) in RPBE. On average rev-vdW-DF2 put the 7 from the gas 0.56 eV (77%) too low, the 5 splittings on the surface 0.29 eV (31%) too low and the 3 recombinations 0.28 eV (22%) too high. In rev-vdW-DF2, 29 differences between them of over 0.2 eV (0.87 on average) were 58% off, and 86% had the right sign. So rev-vdW-DF2 missed our pass mark (0.2 eV and 25%, with differences under 50% off and 85% right in sign). RPBE met it. Trends between faces are barely tested. No measured case had a halogen, a precursor or a large ligand, or was on Mo or a silicide.", "In all 26 whole reactions that were checked against tabulated enthalpies (of metal halides, carbonyls and RuO₄), all four methods put the way from the gaseous precursor to the film too far uphill, by a mean 1.6 to 1.9 eV a molecule (47% to 57% of the mean size). Their spread doesn't show this error, and how it's shared among the steps is unknown.", "A random 162 steps were searched again on PET-MAD alone, about three times as hard and from another seed. In rev-vdW-DF2 its top was over 0.1 eV lower (about 14% of a typical barrier) in 24, and that much higher in 11. Only 10 of the lower ones were converged saddles that lead to the products, and those were at most 0.5 eV lower.", "As a test of the program alone, VASP made r²SCAN+rVV10 single points on the same structures for 1099 steps of smaller fragments without spin. Its barriers differed from our DFT code's by a mean 0.004 eV (0.6% of their mean size), and by at most 0.03."], "outcome": "The top is a saddle that was converged on DFT's forces, with a negative curvature along its mode. DFT relaxations from its two sides gave the structures before and after it. Those could stop at 0.05 eV/Å, so either may be a shelf and no true minimum.", "top_above_the_reactants_eV": {"rev-vdW-DF2": 0.54, "r²SCAN+rVV10": 0.62, "optB88-vdW": 0.51, "RPBE": 0.38, "range": "0.24 eV, 47% of their mean size (0.11 eV without RPBE)"}, "reaction_energy_eV": {"rev-vdW-DF2": 0.12, "r²SCAN+rVV10": 0.19, "optB88-vdW": 0.1, "RPBE": 0.01, "range": "0.18 eV, 171% of their mean size (0.09 eV without RPBE)", "signs": "too near zero to tell"}, "rates": {"about": "By transition-state theory, at kT/h over the highest in free energy of the top and the two sides, with no tunnelling, diffusion or count of equivalent paths. Where two fragments meet, a constant is per site, and is to be multiplied by both coverages. The adsorbate's atoms vibrate harmonically on a rigid slab, with imaginary modes and those under 50 cm⁻¹ raised to that, which understates the entropy of what is loosely bound.", "°C": [200, 300, 400], "forward": {"rev-vdW-DF2_zero_point_change_to_the_top_eV": -0.02, "rev-vdW-DF2_prefactor_over_the_top_at_300_°C_per_s": "1.5e+13", "log10_rate_constant_per_s": {"rev-vdW-DF2": [7.6, 8.6, 9.3], "r²SCAN+rVV10": [6.7, 7.9, 8.7], "optB88-vdW": [7.9, 8.9, 9.6], "RPBE": [9.3, 10.0, 10.6], "range": [2.6, 2.1, 1.9], "range_without_RPBE": [1.2, 1.0, 0.9]}}, "backward": {"rev-vdW-DF2_zero_point_change_to_the_top_eV": 0.0, "rev-vdW-DF2_prefactor_over_the_top_at_300_°C_per_s": "1.8e+12", "log10_rate_constant_per_s": {"rev-vdW-DF2": [7.8, 8.6, 9.1], "r²SCAN+rVV10": [7.7, 8.5, 9.1], "optB88-vdW": [7.9, 8.7, 9.2], "RPBE": [8.3, 9.0, 9.5], "range": [0.6, 0.5, 0.4], "range_without_RPBE": [0.2, 0.2, 0.1]}}}, "in_rev-vdW-DF2": {"apart": {"Al(CH3)(Cp)*": "Al to 2 Al and 2 Co; C to 1 Co (×2); C to 1 Al and 1 Co (×2); C to 1 Al", "Al(CH3)*": "Al to 2 Al and 2 Co", "(Cp)*": "C to 1 Al; C to 1 Co (×2); C to 1 Al and 1 Co (×2)"}, "along_the_path": {"before": {"eV_against_the_top_on_the_structures_mesh": -0.55, "parting_Al1–C14_Å": 2.23, "bonded": "Al to 2 Al and 2 Co; C to 1 Co (×2); C to 1 Al and 1 Co (×2); C to 1 Al"}, "top": {"eV_against_the_top_on_the_structures_mesh": 0.0, "parting_Al1–C14_Å": 3.11, "bonded": "Al to 2 Al and 2 Co; C to 1 Co (×2); C to 1 Al and 1 Co (×2); C to 1 Al"}, "after": {"eV_against_the_top_on_the_structures_mesh": -0.43, "parting_Al1–C14_Å": 3.58, "bonded": "Al to 2 Al and 2 Co; C to 1 Co (×3); C to 1 Al; C to 1 Al and 1 Co"}}, "at_the_top": {"bonds_to_the_slab_Å": {"Al1–Co(s)": [2.34, 2.38], "Al1–Al(s)": [2.67, 2.79], "C6–Co(s)": [2.11], "C8–Co(s)": [2.1], "C8–Al(s)": [2.54], "C10–Al(s)": [2.28], "C10–Co(s)": [2.31], "C12–Co(s)": [2.04], "C14–Al(s)": [2.39]}, "own_bonds_Å": {"Al1–C2": 1.97, "C6–C8": 1.45, "C8–C10": 1.49, "C10–C12": 1.44, "C6–C14": 1.47, "C12–C14": 1.44}, "bader_charge_e": -0.05, "bader_charges_e": {"Al1": 1.57, "C2": -0.73, "C6": -0.16, "C8": -0.21, "C10": -0.36, "C12": -0.12, "C14": -0.29}, "work_function_eV": {"clean": 5.0, "with_it": 4.08}, "d_band_centre_of_the_bonded_atoms_when_clean_eV": -0.72, "moment_of_the_cell_μB": 1.8, "largest_move_of_a_slab_atom_Å": 0.28, "wavenumbers_cm-1": "110i 74 97 110 116 129 143 181 195 252 256 329 541 559 613 626 636 669 735 745 763 800 852 865 930 941 982 1038 1048 1166 1212 1252 1273 1340 1345 1395 1399 2926 3000 3010 3046 3054 3067 3077 3107", "structure_Å": "Al1 0.00 0.00 1.71; C2 -0.09 0.09 3.67; H3 0.70 0.72 4.11; H4 -1.06 0.53 3.96; H5 -0.04 -0.91 4.14; C6 2.34 -2.86 1.96; H7 1.45 -3.25 2.45; C8 3.56 -3.63 1.86; H9 3.68 -4.61 2.33; C10 4.69 -2.65 1.88; H11 5.69 -2.92 2.21; C12 4.16 -1.33 2.11; H13 4.70 -0.51 2.58; C14 2.73 -1.45 2.09; H15 2.12 -0.70 2.60; Al(s) -1.55 1.15 -0.14; Al(s) 1.75 -1.21 -0.09; Co(s) 0.95 1.11 -0.17; Co(s) -0.68 -1.20 -0.18; Co(s) 2.62 -3.55 -0.01; Al(s) 5.13 -3.61 -0.13; Co(s) 4.28 -1.27 0.07"}}, "doubts": ["Some of these results are doubtful; see the notes after them."], "notes_on_the_results": {"doubts": ["Al(CH3)(Cp)* has a ring that lies on the slab, and holds its Al by only one carbon, so it's well on the way to splitting.", "The top has a moment, but r²SCAN+rVV10 would make the whole slab a magnet. So that method ran without spin, and its energy includes rev-vdW-DF2's change with spin, of -0.03 eV.", "The top has a moment in RPBE that differs from rev-vdW-DF2's by over 2 μB, so that energy may include the slab's own magnetism."]}, "run_times": ["a search for a fragment's poses with the learned potential PET-MAD (79 atoms): 948 s on 16 vCPUs (AMD EPYC).", "a search for a step's saddles with the learned potential PET-MAD (79 atoms): 1,194 s on 16 vCPUs (AMD EPYC).", "rev-vdW-DF2 search for a saddle and its ends in our DFT code, with the learned potential PET-MAD choosing the steps (79 atoms): 606 s on 16 vCPUs (AMD EPYC).", "rev-vdW-DF2 relaxation of a slab in our DFT code (64 atoms): 17 s on 16 vCPUs (AMD EPYC).", "rev-vdW-DF2 single point on a slab in our DFT code, with a search for lower electronic states, 4 runs (64 to 79 atoms): 11 to 620 s each on 16 vCPUs (AMD EPYC).", "r²SCAN+rVV10 single point on a slab in our DFT code, with a search for lower electronic states, 2 runs (64 to 79 atoms): 62 to 131 s each on 16 vCPUs (AMD EPYC).", "optB88-vdW single point on a slab in our DFT code, with a search for lower electronic states, 2 runs (64 to 79 atoms): 23 to 662 s each on 16 vCPUs (AMD EPYC).", "RPBE single point on a slab in our DFT code, with a search for lower electronic states, 2 runs (64 to 79 atoms): 15 to 714 s each on 16 vCPUs (AMD EPYC).", "searches for saddles and their ends with a learned potential, and not DFT (79 atoms): 22 s on one shared H100.", "rev-vdW-DF2 force constants of an adsorbate by finite differences in our DFT code, 3 runs (79 atoms): 407 to 416 s each on 16 vCPUs (AMD EPYC)."]}